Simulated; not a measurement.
{"formula": "CdO", "space_group": "Fm-3m", "property": "the optical frequencies, with the atoms that move in each", "method": {"name": "lattice dynamics at Γ, starting from the crystal as relaxed in r²SCANh", "program": "our DFT code", "run_in": "r²SCANh", "as_run": ["Our DFT code calculated the vibrations at Γ by perturbation theory in r²SCANh, for the relaxed crystal."], "in_general": "The harmonic frequencies at the zone centre of the primitive cell are calculated in the ground state's own method and magnetic order, for a metal or an insulator. They leave out the longitudinal shift, anharmonicity and the rest of the zone, so they can't show that a crystal is stable. Against 15 or more crystals' measurements, r²SCAN's and HSE06's highest frequency was typically 2 or 3% off, more if soft. Our DFT code gives the force constants, or VASP the forces on displaced atoms, from which our own scripts take them. The scripts impose the crystal's symmetry and the acoustic sum rule, and find the modes."}, "notes": ["Our DFT code calculated the vibrations at Γ by perturbation theory in r²SCANh, for the relaxed crystal."], "values": {"lowest_optical_vibration_at_Γ_in_cm⁻¹": 267, "highest_vibration_at_Γ_without_the_longitudinal_shift_in_cm⁻¹": 267}, "structure": {"cell": {"a": 4.692}, "sites": [["Cd", "4a", 0, 0, 0], ["O", "4b", 0.5, 0.5, 0.5]], "relaxed_in": "r²SCANh", "starting_structure": "a measured one from the Crystallography Open Database"}, "notes_on_the_results": {"notes": ["Optical vibrations at Γ in cm⁻¹: 267 (×3). Its kinetic energy is 88% O and 12% Cd. In a polar crystal these are the transverse frequencies.", "Each element's frequency in cm⁻¹, if one of its atoms moved in every primitive cell, all in step, with the other atoms held, as a root mean square over sites and directions: Cd 94 and O 250. That leaves out the forces between an atom and its own copies, the nearest 3.3 Å away, so an atom that moved alone could be far faster. The root mean square of all the frequencies at Γ, with the three acoustic ones as zero, is 189 cm⁻¹."]}, "run_times": {"this_calculation": ["Our DFT code, r²SCANh DFPT Γ-point phonons with their ground state (2 atoms, 8×8×8 k-mesh): 16 s on 16 vCPUs (Intel Xeon)."]}}